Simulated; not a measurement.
{"title": "Cl• breaking the Si–Si dimer bond of (*Si)₂(*SiI)SiI, on Si(100)-(2×1), with one I on each dimer atom", "sort": "a radical's attack on a dimer bond", "process": "chemical etching, by neutral molecules or atoms in a vacuum, with no ions, light or solvent", "equation": "(*Si)₂(*SiI)SiI + Cl(g) → (*Si)₂SiICl + *SiI•", "notation": "A star marks an atom that is bound to the rest of the solid, a dot a dangling bond, and (g) one molecule or atom in the gas.", "surface": "Si(100)-(2×1), with one I on each dimer atom. It was made from the H-ended face, with I in place of each H.", "molecules": ["Cl, chlorine atom"], "series": [{"series": "A radical breaks one of a surface atom's bonds (the surface: Si(100)-(2×1), with one I on each dimer atom; the site: 1; the bond: to *SiI (a dimer bond); the atom's end groups: I; the atom's bonds to the solid: 3; the atom that the radical attacks: the reacting one)", "what_changes": "the etchant", "here": "Cl"}, {"series": "A radical breaks one of a surface atom's bonds (the etchant: Cl; the atom's end groups: I; the atom's bonds to the solid: 3; the atom that the radical attacks: the reacting one; the kind of bond: one to the solid)", "what_changes": "the surface and its site", "here": "Si(100)-(2×1), with one I on each dimer atom; site 1; (*Si)₂(*SiI)SiI; bond to *SiI (a dimer bond)"}], "method": {"slab": "The slab was cut from the bulk crystal, with 7 atomic layers and an H-capped back. The lowest 2 layers and their H are held. For this record DFT relaxed all but the 32 held atoms of the slab's 80 (Si₅₆H₁₆I₈), in a periodic cell of 10.87 by 10.87 Å at 90° (1.18 nm²) that is 27.5 Å high.", "dft": "Plane-wave PAW DFT, with a cutoff of 510 eV (around which the plane waves fade out), a 2×2 mesh of k-points shifted from Γ by 0.5 and 0.5 of a step, Gaussian smearing of 0.01 eV and a dipole correction. Each gas is one molecule in a box, at the same cutoff. Structures were converged on r²SCAN+rVV10's own forces, to 0.03 eV/Å unless a doubt says otherwise, by our optimiser, in which a learned potential only chooses the next point. Each energy is then a single point with a search for lower electronic states, magnetic ones included. The values in HSE06-D3(BJ), rev-vdW-DF2 and RPBE are such single points on r²SCAN+rVV10's structures, and not those methods' own minima or saddles. RPBE has no dispersion term, so can put a state that dispersion binds, as it does a large adsorbed molecule, far too high.", "search": "Paths were searched with the potential PET-MAD (PET-MAD-S 1.6, learned from r²SCAN without spin), with D3(BJ) added. From 1 choice of reacting atoms it relaxed 98 poses with the bonds half made, tried to climb from 4 of them to saddles, and drove the bonds from 10 other starts, and found 6 paths, repeats included. 2 of the lowest paths were then tried in DFT. The record gives one that runs downhill from the gas if there is one, and otherwise the lowest, preferring those without side reactions. Each saddle has a negative curvature in DFT, and was followed down on both sides. A lower path, or another reaction altogether, may exist. Any barrier between the gas and the path's start wasn't searched for in DFT. Beside those counts, a second search from 24 new starts, with another learned potential, offered DFT no further path. Paths that begin after some other reaction were refused. The lowest product was also sought by a second search, from new starts. Products with no other broken bond were also sought from every side of the bond. In a further try DFT led the etchant to the bond along 5 open lines, which PET-MAD had helped to choose. On a line, one of the etchant's atoms was held near points 0.2 Å apart while the rest relaxed roughly, and was then let go. Saddles were sought freely from the humps of any line that ended as asked. Of 5 starts, 3 gave the step's new bonds with no other change, and 2 took the etchant to another atom or bond. That gave no whole path that could be used.", "clusters": "A value “on a cluster” is the slab's in HSE06-D3(BJ), plus the named method's less HSE06-D3(BJ)'s on H13ClI3Si11, which is cut from each structure around the reacting atoms, with H on its 13 cut bonds. A gas is its own cluster. Those runs are the DFT code's, all-electron and scalar-relativistic, with the functionals in x2c-TZVPPall with added diffuse functions, and with no counterpoise correction. Whatever the cluster leaves out, such as most of a molecule's binding by dispersion, stays the hybrid's. The lowest product has a cluster of its own, around its reacting atoms and any other changed bonds, which is cut from the surface before the step too. No test of that cut is given.", "zero_point_terms": "They are harmonic, from the vibrations of 10 atoms at and around the reacting bonds, with all the others held.", "warnings": "The optimiser's points go through the program's interface for dynamics, which can warn of a trajectory's energy whenever the search jumps to an unrelated structure. A real change of electronic state at a given structure shows against its single point, and is then listed as a doubt."}, "known_errors": ["For five abstractions of H from silanes and germane by H or Br atoms in the gas, whose measured activation energies are 0.03 to 0.22 eV, r²SCAN+rVV10 and HSE06-D3(BJ) gave no barrier, and CCSD(T) on r²SCAN+rVV10's paths was 67% too low, so all missed our mark. The highest step of one atom's removal didn't predict the measured activation energies of eight whole etches of Si and SiO₂, and missed our mark. Three of those, all by halogens or their atoms, had a stage for which no path to a stable product was found, and the other five were off by 0.8 eV on average (about 80%).", "In a random 44 steps with a whole barrier, a harder search from another seed moved that by a mean 0.04 eV (3%), and lowered no highest saddle by over 0.05 eV, but in two it found only a barrier 0.3 or 0.5 eV (5 or 48%) higher. Of eight with a partial or stray path, it lowered one by 1.05 eV (75% of those barriers' mean). Of 11 with no barrier, it gave a saddle in one. ", "Energies are electronic ones, extrapolated to no smearing, with no zero-point, thermal or entropy terms and no spin–orbit coupling. They hold for this slab and coverage, and the slab's size wasn't varied for this case."], "doubts": ["Semilocal DFT spreads an unpaired electron too widely, which usually lowers a radical's barriers, and can remove them.", "Spin–orbit coupling is left out. It lowers a free halogen atom more than a bound one, so energies from the gas are too low, slightly for Cl and most for I.", "This face is ideally flat, whereas an etched wafer is rougher.", "Some of these results are doubtful; see the notes after them."], "reacting_bonds": {"mechanism_searched": "The radical binds to the reacting Si atom, and the bond parts. An attack on the bond's other atom is another step.", "site_and_mechanism": "directly", "bonds_to_form": ["Si49–Cl81"], "bonds_to_break": ["Si49–Si52"]}, "outcome": "The path reached no stable product. The atoms had to be dragged into the product's bonding, and fell out of it when they were let go. Any saddle among the states only leads to an intermediate on the way. But a separate search did find a product that holds, to which no path is given.", "values": [{"quantity": "barrier", "definition": "The path reached no stable product, so the barrier is unknown.", "eV": null}, {"quantity": "adsorption energy", "definition": "The energy of the adsorbed complex less that of the reactants apart. It's negative where the gas binds, before it reacts. Only places near the reacting sites were searched.", "eV": {"r²SCAN+rVV10": -0.95, "HSE06-D3(BJ)": -0.83, "rev-vdW-DF2": -1.08, "RPBE": -0.77, "ωB97M-V on a cluster": -0.6}, "agreement": "The slab's 3 methods with dispersion agree on the sign, and span 0.25 eV, or 26% of r²SCAN+rVV10's value. RPBE, without dispersion, has the same sign as r²SCAN+rVV10.", "zero_point_term_to_add_eV": {"r²SCAN+rVV10": 0.02}}, {"quantity": "reaction energy to the lowest product found", "definition": "The step's energy, to the lowest product of a separate search over sites and conformers, which a learned potential proposed and DFT relaxed. No path to that product was calculated. Its route or site: directly. In it Si49 is bonded to Cl81, Si48, Si41 and I73; Si52 is bonded to Cl81, Si44, Si43, I76 and I79; Cl81 is bonded to Si49 and Si52. The lowest product also has Si52–I79 formed, which its energy includes. Unlike in the equation, its radical bridges the parted bond.", "eV": {"r²SCAN+rVV10": -0.67, "HSE06-D3(BJ)": -0.61, "rev-vdW-DF2": -0.91, "RPBE": -0.25, "ωB97M-V on a cluster": -0.5}, "agreement": "The slab's 3 methods with dispersion agree on the sign, and span 0.30 eV, or 45% of r²SCAN+rVV10's value. RPBE, without dispersion, has the same sign as r²SCAN+rVV10."}], "notes": ["No rate is given, since the barrier or the vibrations that were calculated don't support one."], "states": {"about": "All of these are r²SCAN+rVV10's, unless a key names another method. An atom's number is its place in the cell, and a bonded neighbour is any atom within about 1.3 times the sum of the covalent radii, which at a saddle can be a mere contact. Energies count from the surface before the step, with any arriving gas far away. An imaginary wavenumber is from DFT's curvature along a direction that the optimiser's model gave, so its size is a lower limit. Bader's charges are left out where their basins were doubtful, and on a slab with covalent bonds between like atoms, where their signs can mislead. Löwdin's are on another scale, and are too positive by the electrons that their orbitals miss, as their mean shows. Atoms' moments are Hirshfeld's. A slab's gap and edges are those of the whole thin slab at its k-points, surface states and underside included, so they aren't the material's own. Those points omit Γ, so they can overstate even the slab's gap, and serve only to compare states. The dipole is the whole cell's, and is positive where its positive end is on top.", "in_order": [{"state": "the surface before the step", "is": "a minimum", "lengths_Å": {"Si49–Si52": 2.41}, "bonded_neighbours_Å": {"Si49": "Si48 2.33, Si41 2.33, Si52 2.41, I73 2.45", "Si52": "Si44 2.38, Si43 2.38, Si49 2.41, I76 2.46"}, "loewdin_charges_e": {"Si49": 0.17, "Si52": 0.17, "mean of all atoms": 0.04}, "gap_eV": {"r²SCAN+rVV10": 1.4, "HSE06-D3(BJ)": 1.84}, "band_edges_from_the_vacuum_eV": {"r²SCAN+rVV10": {"highest_filled": -5.54, "lowest_empty": -4.14}, "HSE06-D3(BJ)": {"highest_filled": -5.84, "lowest_empty": -4.0}}, "dipole_e_Å": -0.29}, {"state": "the arriving gas", "is": "an atom of Cl", "bonded_neighbours_Å": {"Cl81": "none"}, "loewdin_charges_e": {"Cl81": 0.01, "mean of all atoms": 0.01}, "moments_muB": {"molecule": 1.0, "Cl81": 1.0}}, {"state": "the adsorbed complex", "is": "a minimum off the path, the lowest that was found with the gas whole, which may lie at another site", "energy_eV": -0.95, "lengths_Å": {"Cl81–I74": 2.7, "Cl81–I75": 3.4}, "bonded_neighbours_Å": {"I74": "Si50 2.52, Cl81 2.70", "I75": "Si51 2.45", "Cl81": "I74 2.70"}, "loewdin_charges_e": {"I74": 0.29, "I75": -0.01, "Cl81": -0.37, "mean of all atoms": 0.04}, "moments_muB": {"cell": 1.0, "Cl81": 0.44, "I74": 0.33}, "gap_eV": {"r²SCAN+rVV10": 0.54, "HSE06-D3(BJ)": 1.06}, "dipole_e_Å": -0.7, "other_bonds_since_the_reactants": "I74–Cl81 formed"}, {"state": "the path's start", "is": "a minimum", "energy_eV": -0.55, "lengths_Å": {"Si49–Cl81": 3.7, "Si49–Si52": 2.41}, "other_bonds_since_the_reactants": "I74–Cl81 and I76–Cl81 formed"}, {"state": "the saddle", "is": "a saddle", "energy_eV": -0.36, "lengths_Å": {"Si49–Cl81": 2.63, "Si49–Si52": 2.42}, "angles_deg": {"Si52–Si49–Cl81": 76}, "imaginary_wavenumber_per_cm": 147, "bonded_neighbours_Å": {"Si49": "Si41 2.34, Si48 2.39, Si52 2.42, I73 2.48, Cl81 2.63", "Si52": "Si43 2.37, Si44 2.41, Si49 2.42, I76 2.49", "Cl81": "Si49 2.63"}, "loewdin_charges_e": {"Si49": 0.23, "Si52": 0.2, "Cl81": -0.35, "mean of all atoms": 0.04}, "moments_muB": {"cell": 1.0, "I74": 0.29, "Cl81": 0.19, "I79": 0.15}, "gap_eV": {"r²SCAN+rVV10": 0.11, "HSE06-D3(BJ)": 0.37}, "dipole_e_Å": -0.26}, {"state": "intermediate 1", "is": "a minimum", "energy_eV": -0.79, "lengths_Å": {"Si49–Cl81": 2.09, "Si49–Si52": 2.39}, "other_bonds_since_the_reactants": "Si48–I73 formed"}, {"state": "the path's end", "is": "no minimum, but the point to which the atoms were dragged", "energy_eV": -0.44, "lengths_Å": {"Si49–Cl81": 2.11, "Si49–Si52": 3.03}}]}, "structures": {"about": "Positions in Å of the reacting groups and the atoms that hold them, with the vacuum along +z. The minima and saddles are r²SCAN+rVV10's. The slab is periodic in its plane, so two bonded atoms may be printed a cell apart.", "the path's start": "Si41 4.17 6.76 13.79; Si43 4.03 1.45 13.69; Si44 6.70 4.11 13.79; Si48 1.41 3.98 13.73; Si49 3.16 4.99 14.91; Si52 4.83 3.25 15.00; I73 2.05 5.95 16.86; I74 6.11 8.26 17.40; I76 4.76 2.61 17.40; Cl81 5.43 5.44 17.79", "the saddle": "Si41 4.16 6.80 13.77; Si43 4.03 1.43 13.70; Si44 6.67 4.12 13.82; Si48 1.47 4.00 13.73; Si49 3.21 5.04 14.99; Si52 4.80 3.22 15.04; I73 1.55 5.97 16.59; I74 6.21 8.47 17.38; I76 4.75 2.59 17.45; Cl81 4.93 5.79 16.82"}, "notes_on_the_results": {"doubts": ["The layer is crowded, with a I of the reacting atom 3.75 Å from another atom's, and the energies include that strain or its relief.", "The program warned of the electronic state or energy of intermediate 1 (changed spin)."]}, "run_times": ["r²SCAN+rVV10 relaxation, with the learned potential PET-MAD choosing the steps, 9 runs (80 to 81 atoms): 39 to 1,408 s each on 16 vCPUs (AMD EPYC, Intel Xeon, Intel Xeon 6975P-C).", "r²SCAN+rVV10 single point, with a search for lower electronic states, 13 runs (80 to 81 atoms): 71 to 968 s each on 16 vCPUs (AMD EPYC, AMD EPYC 9755, Intel Xeon, Intel Xeon 6975P-C).", "search for the step's paths with the learned potential PET-MAD and D3(BJ) (81 atoms): 1,850 s on 16 vCPUs (AMD EPYC).", "starts for a second search with the learned potential PET-MAD and D3(BJ) (81 atoms): 130 s on 8 vCPUs (Intel Xeon).", "searches for saddles and their ends with a learned potential, and not DFT (81 atoms): 78 s on one shared H100.", "r²SCAN+rVV10 relaxation of a molecule in the DFT code, with the learned potential PET-MAD choosing the steps (1 atoms): 75 s on 8 vCPUs (AMD EPYC).", "r²SCAN+rVV10 single point of a molecule in the DFT code, with a search for lower electronic states (1 atoms): 127 s on 8 vCPUs (AMD EPYC).", "r²SCAN+rVV10 search for saddles and their ends in the DFT code, with the learned potential PET-MAD choosing the steps (81 atoms): 8,828 s on 16 vCPUs (Intel Xeon).", "search for the lowest product with the learned potential PET-MAD and D3(BJ) (81 atoms): 199 s on 16 vCPUs (AMD EPYC).", "first guesses at the step's saddles with the learned potential PET-MAD and D3(BJ) (81 atoms): 107 s on 16 vCPUs (Intel Xeon).", "relaxations with a learned potential, and not DFT (81 atoms): 25 s on one shared H100.", "checks of the proposed structures with the learned potential PET-MAD and D3(BJ) (81 atoms): 18 s on 8 vCPUs (AMD EPYC).", "rev-vdW-DF2 single point, with a search for lower electronic states, 2 runs (80 to 81 atoms): 39 to 179 s each on 16 vCPUs (AMD EPYC, Intel Xeon).", "RPBE single point, with a search for lower electronic states, 2 runs (80 to 81 atoms): 28 to 89 s each on 16 vCPUs (AMD EPYC).", "HSE06-D3(BJ) single point, with a search for lower electronic states, 2 runs (80 to 81 atoms): 15 to 16 s each on one H100.", "rev-vdW-DF2 single point of a molecule in the DFT code, with a search for lower electronic states (1 atoms): 102 s on 8 vCPUs (AMD EPYC).", "RPBE single point of a molecule in the DFT code, with a search for lower electronic states (1 atoms): 35 s on 8 vCPUs (AMD EPYC).", "HSE06-D3(BJ) single point of a molecule in the DFT code, with a search for lower electronic states (1 atoms): 33 s on 8 vCPUs (AMD EPYC).", "rev-vdW-DF2 single points on 2 structures in the DFT code, with a search for lower electronic states (81 atoms): 349 s on 16 vCPUs (AMD EPYC).", "RPBE single points on 2 structures in the DFT code, with a search for lower electronic states (81 atoms): 303 s on 16 vCPUs (Intel Xeon 6975P-C).", "HSE06-D3(BJ) single points on 2 structures in the DFT code, with a search for lower electronic states (81 atoms): 32 s on one H100.", "r²SCAN+rVV10 force constants by finite differences in the DFT code, 3 runs (80 to 81 atoms): 804 to 1,898 s each on 16 vCPUs (AMD EPYC 9755, Intel Xeon 6975P-C).", "r²SCAN+rVV10 force constants by finite differences in the DFT code (1 atoms): 80 s on 8 vCPUs (AMD EPYC).", "search for open lines to the bond with the learned potential PET-MAD and D3(BJ) (81 atoms): 520 s on 16 vCPUs (AMD EPYC).", "r²SCAN+rVV10 search for a direct attack in the DFT code, with the learned potential PET-MAD choosing the steps, 5 runs (81 atoms): 1,128 to 4,802 s each on 16 vCPUs (AMD EPYC, Intel Xeon).", "search for an intact product with the learned potential PET-MAD and D3(BJ) (81 atoms): 305 s on 16 vCPUs (AMD EPYC).", "single points of a molecule or a capped cluster in HSE06-D3(BJ), ωB97M-V, r²SCAN+rVV10, in a triple-zeta basis, in the DFT code, 4 runs (27 to 29 atoms): 59 to 212 s each on 16 vCPUs (AMD EPYC, Intel Xeon).", "single points of a molecule or a capped cluster in HSE06-D3(BJ), ωB97M-V, r²SCAN+rVV10, in a triple-zeta basis, in the DFT code, 2 runs (1 to 28 atoms): 4 to 87 s each on 8 vCPUs (AMD EPYC)."]}